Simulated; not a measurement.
{"formula": "Ta4PtC2", "space_group": "Cmcm", "property": "plasma frequency and Fermi velocity", "method": {"name": "r²SCAN", "program": "The DFT code and BoltzTraP2 26.3.1", "known_error": "In our tests on 28 metals, its plasma frequencies missed the measured ones by 13% in the median and were mostly too high, most of all in the magnets Fe and FeSn, at 1.7 and 2.6 times the measured."}, "notes": ["BoltzTraP2 interpolated the bands from 3480 irreducible k-points. The sums over the Fermi surface are at 300 K, without spin–orbit coupling. The plasma frequency is Drude's, unscreened. All electrons are taken to have one mean free path λ, which isn't calculated. Correlations that make electrons heavier are left out."], "structure": {"cell": {"a": 3.228, "b": 10.763, "c": 11.298}, "sites": [["Ta", "4a", 0, 0, 0], ["Ta", "4c", 0, 0.4145, 0.25], ["Ta", "8f", 0, 0.2605, 0.6046], ["Pt", "4c", 0, 0.1093, 0.25], ["C", "8f", 0, 0.3673, 0.0612]], "relaxed_in": "r²SCAN", "starting_structure": "a calculated one from the Alexandria database"}, "values": {"plasma_frequency_eV": 3.41, "rms_fermi_velocity_1e5_m_per_s": 4.14, "resistivity_times_mean_free_path_1e-16_ohm_m2": 19.4, "lowest_plasma_frequency_eV": 2.36, "highest_plasma_frequency_eV": 4.69, "resistivity_times_mean_free_path_along_best_axis_1e-16_ohm_m2": 11.5, "resistivity_times_mean_free_path_along_worst_axis_1e-16_ohm_m2": 31.0}, "ground_state": {"method": "r²SCAN", "program": "dft", "energy_above_hull_meV_per_atom": 51, "magnetic_order": "none"}, "notes_on_the_results": {"notes": ["The plasma frequency is 4.69 eV along a, 2.72 along c and 2.36 along b, with a root mean square of 3.41. On their own k-mesh, these sums have 0.36 states per eV and atom at the Fermi level.", "The resistivity times λ is 11.5 × 10⁻¹⁶ Ω m² along a, 27.7 along c and 31.0 along b, with a harmonic mean of 19.4."]}, "run_times": {"this_property": ["r²SCAN single point with band energies, 12 runs (14 atoms, 240 k-points): from 10 s (bands at 207 k-points) to 37 s (bands at 1,160 k-points) on 16 vCPUs, summing to 4.6 min.", "BoltzTraP2, band interpolation and Boltzmann transport, 4 runs (14 atoms): from 3 s (7 bands, 96 irreducible k-points) to 11 s (8 bands, 1,292 irreducible k-points) on 4 vCPUs (AMD EPYC), summing to 22 s.", "BoltzTraP2, band interpolation and Boltzmann transport (14 atoms, 8 bands, 3,480 irreducible k-points): 43 s on 32 vCPUs (AMD EPYC).", "Together these used 99 vCPU-minutes."]}}